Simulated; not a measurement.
{"material": "amorphous Ge₂₅Ag₂₀Sb₅Te₅₀", "family": "selector and phase-change alloys", "design": {"base": "Te", "second": "Ag", "second_percent": 20, "third": "Sb", "third_percent": 5, "fourth": "Ge", "fourth_percent": 25}, "nominal_atomic_percent": {"Ag": 20.0, "Ge": 25.0, "Sb": 5.0, "Te": 50.0}, "method": "One cell of this glass, which learned potentials quenched from the melt and DFT then relaxed. One cell's values scatter about the glass's. The melts were cooled under a load, which was chosen to bring six trial glasses near their measured densities. So fast a quench leaves more disorder than a real glass has, and the composition may really crystallise or unmix. VASP then calculated the cells in r²SCAN+rVV10 at one k-point, without spin. A cell counts as relaxed if no force is over 0.15 eV/Å. A learned potential proposes how the ions follow a strain or a field, and directions in which it slides are pinned. That can leave one cell's modulus a fifth too high. The moduli are Voigt's averages, an upper bound. Neighbours are counted within 0.4 Å of the sum of their covalent radii but not across four-membered rings, and their means are over the atoms. The mean bond length averages each kind of bond's median. The formation energy is from the elements' crystals and molecules, whose runs had their own cutoff and k-meshes, with no correction. The electrons' responses are plain r²SCAN's. The spectrum is of independent electrons on a finer mesh, with the empty bands raised by HSE06's shift. Tauc's line is fitted where α is 100,000 to 400,000 per cm. The index is at 1550 nm, from that spectrum alone. The index leaves out the defects' absorption, below the Tauc gap or under 0.25 eV in r²SCAN. A nearly gapless cell's index can be a fifth from the others'.", "check_against_measurements": {"summary": "Against measurements on chalcogenide films and glasses, this method's mean error, and its root-mean-square error in a change, were: density 3% low and 4% (32 cases, and 1 with no value); Young's modulus 14% low and 20% (32 cases); index 7% high and 11% (18 cases); dielectric constant κ 4% high and 24% (8 cases, and 2 with no value); Tauc gap 22% low and 29% (27 cases). Over amorphous materials of all sorts, they were 1% high and 2% for 50 bond lengths, and 1% high and 13% for 53 coordination numbers. Between like materials the Tauc gap did no better than predicting no change. There were too few cases to judge dielectric constant κ. No formation energy or thermal conductivity was compared.", "properties": {"density": {"bar": "met", "least_change_taken_as_resolved": "10%"}, "Young's modulus": {"bar": "missed, with an error in a change of 20%, against a bar of 13% and 44% for predicting no change", "least_change_taken_as_resolved": "22%"}, "refractive index": {"bar": "missed, with an error in a change of 11%, against a bar of 3.5% and 22% for predicting no change", "least_change_taken_as_resolved": "13%"}, "mean bond length": {"bar": "missed, with an error in a change of 2.7% among films, against a bar of 2% and 22% for predicting no change", "least_change_taken_as_resolved": "4%"}, "mean coordination number": {"bar": "missed, with an error in a change of 13% (15% among films), against a bar of 10% and 69% for predicting no change", "least_change_taken_as_resolved": "17%"}}, "failed": {"Tauc gap, between like materials": "an error in a change of 29%, against a bar of 9% and 24% for predicting no change"}}, "atoms_in_the_cell": {"Ag": 19, "Ge": 24, "Sb": 5, "Te": 48}, "density_g_per_cm3": 6.225, "youngs_modulus_gpa": 36.654, "mean_coordination": 3.75, "mean_bond_length_angstrom": 2.775, "formation_energy_ev_per_atom": 0.012, "bulk_modulus_gpa": 29.529, "shear_modulus_gpa": 14.173, "failures": [], "structure_from_the_learned_potential": {"cubic_cell_side_angstrom": 13.994, "positions_angstrom": {"Ag": [[5.626, 10.366, 1.69], [10.347, 6.252, 13.043], [6.359, 12.393, 11.33], [0.778, 12.295, 2.755], [12.347, 9.582, 0.881], [12.143, 0.15, 13.557], [2.644, 1.111, 5.438], [9.664, 10.173, 0.958], [2.697, 1.674, 0.142], [7.322, 10.503, 13.313], [4.391, 10.364, 9.978], [12.046, 5.098, 11.034], [8.772, 8.404, 9.728], [7.626, 3.965, 8.708], [12.696, 10.485, 3.689], [5.115, 8.069, 11.713], [1.411, 9.558, 8.611], [13.482, 7.856, 7.473], [3.766, 8.496, 0.352]], "Ge": [[10.45, 6.539, 3.726], [12.497, 2.622, 0.262], [9.606, 12.241, 3.481], [4.022, 1.38, 10.355], [0.089, 6.582, 3.204], [13.757, 2.654, 2.514], [3.543, 4.971, 8.142], [7.12, 6.597, 2.352], [0.423, 3.651, 6.303], [6.093, 0.591, 1.977], [4.546, 0.219, 3.88], [8.292, 10.435, 5.364], [0.334, 0.471, 8.536], [1.545, 5.241, 9.661], [8.059, 2.029, 5.325], [11.298, 13.894, 6.21], [5.508, 12.96, 7.461], [3.563, 10.918, 5.487], [6.402, 3.112, 12.872], [12.888, 9.764, 9.464], [10.93, 10.006, 12.522], [3.154, 12.953, 6.822], [8.894, 2.654, 12.796], [11.208, 10.819, 7.909]], "Sb": [[3.751, 3.396, 4.268], [10.981, 0.926, 10.034], [6.806, 5.501, 5.559], [1.452, 11.521, 12.371], [1.739, 3.491, 11.767]], "Te": [[5.674, 9.291, 5.701], [5.243, 0.789, 13.446], [8.141, 7.853, 0.036], [7.574, 6.595, 11.586], [6.744, 13.424, 5.21], [2.501, 2.113, 8.128], [12.671, 4.289, 4.242], [5.352, 3.785, 10.552], [13.697, 4.802, 13.219], [0.205, 0.63, 4.158], [10.177, 3.946, 0.677], [12.106, 2.028, 7.427], [3.57, 6.047, 13.013], [1.719, 9.161, 5.813], [9.792, 3.541, 10.446], [12.688, 11.751, 11.304], [5.746, 3.129, 6.66], [2.326, 12.143, 9.182], [4.296, 7.526, 8.979], [9.478, 0.12, 12.573], [3.6, 11.882, 3.037], [9.502, 12.921, 7.897], [8.822, 8.727, 3.277], [10.351, 0.833, 3.983], [6.414, 0.405, 9.41], [13.242, 5.245, 8.371], [11.619, 12.141, 1.693], [1.623, 7.632, 10.734], [4.551, 10.753, 12.765], [9.347, 4.59, 6.239], [12.962, 11.872, 6.141], [7.631, 12.409, 1.594], [6.462, 10.631, 8.159], [4.847, 7.927, 2.867], [9.809, 8.81, 7.044], [0.903, 13.53, 0.249], [11.419, 7.915, 10.814], [12.428, 7.958, 4.899], [7.444, 2.675, 2.718], [11.985, 6.938, 1.445], [13.803, 1.392, 11.0], [2.072, 3.711, 1.888], [0.915, 9.124, 13.84], [5.397, 4.725, 0.699], [2.432, 5.532, 5.692], [6.923, 6.776, 8.162], [8.885, 10.938, 11.006], [1.179, 9.435, 2.676]]}}, "structure_relaxed_by_dft": {"cubic_cell_side_angstrom": 14.107, "positions_angstrom": {"Ag": [[5.855, 10.527, 2.271], [10.51, 5.758, 12.169], [6.293, 12.48, 11.562], [0.692, 12.542, 2.791], [12.338, 9.098, 0.538], [12.384, 0.354, 13.583], [2.769, 1.271, 5.51], [9.646, 9.68, 0.703], [2.7, 1.521, 0.389], [7.234, 10.59, 13.564], [4.407, 10.646, 10.058], [12.557, 4.048, 10.881], [8.701, 8.931, 9.524], [7.32, 3.155, 9.032], [12.753, 10.733, 3.679], [4.051, 8.221, 11.733], [1.912, 9.69, 8.598], [13.91, 7.984, 7.743], [5.236, 8.633, 0.181]], "Ge": [[10.641, 7.102, 4.0], [12.577, 2.77, 0.361], [10.037, 12.061, 3.448], [3.849, 1.262, 10.55], [0.183, 6.784, 3.422], [13.728, 2.748, 2.745], [3.719, 5.078, 8.296], [6.933, 6.506, 2.686], [0.491, 3.684, 6.565], [6.226, 0.447, 2.021], [4.639, 0.285, 3.949], [8.278, 10.766, 5.135], [0.24, 0.51, 8.534], [1.754, 5.579, 9.823], [8.3, 2.171, 5.173], [11.365, 14.076, 6.156], [5.507, 13.234, 7.534], [3.505, 11.155, 5.51], [6.441, 3.028, 13.005], [12.798, 9.824, 9.406], [10.998, 9.684, 12.357], [3.118, 13.203, 6.876], [8.981, 2.662, 12.851], [11.128, 11.063, 7.936]], "Sb": [[3.718, 3.575, 4.271], [11.056, 0.676, 10.172], [7.039, 6.069, 5.758], [1.306, 11.496, 12.459], [2.12, 4.133, 12.167]], "Te": [[5.638, 9.568, 5.8], [5.25, 0.65, 13.657], [7.878, 7.548, 0.082], [7.652, 6.133, 11.825], [6.872, 13.806, 5.317], [2.5, 2.141, 8.304], [12.929, 4.505, 4.559], [5.158, 3.726, 10.799], [13.687, 4.977, 13.24], [0.257, 0.703, 4.329], [10.279, 4.254, 0.446], [12.084, 2.068, 7.493], [3.583, 6.172, 13.644], [1.777, 9.273, 5.869], [9.776, 3.298, 10.336], [12.618, 11.705, 11.362], [6.205, 3.444, 6.507], [2.291, 12.389, 9.225], [4.636, 7.572, 9.06], [9.705, 0.145, 12.836], [3.64, 12.103, 3.062], [9.436, 13.151, 7.739], [8.672, 8.724, 3.307], [10.643, 0.556, 3.73], [6.328, 0.388, 9.653], [13.538, 5.309, 8.542], [11.576, 11.701, 1.318], [1.362, 8.047, 10.714], [4.407, 10.859, 12.85], [9.683, 5.1, 5.47], [13.015, 12.043, 6.216], [7.784, 12.372, 1.684], [6.442, 10.884, 8.227], [4.728, 8.04, 2.886], [9.727, 9.197, 6.799], [0.835, 13.547, 0.218], [11.225, 7.817, 10.383], [12.683, 8.256, 5.144], [7.669, 2.567, 2.497], [12.04, 6.684, 1.785], [13.789, 1.437, 11.026], [1.95, 3.698, 1.985], [0.881, 9.099, 13.993], [5.443, 4.456, 0.915], [2.459, 5.613, 5.84], [7.29, 6.729, 8.735], [8.83, 11.006, 11.323], [1.14, 9.677, 2.653]]}}, "run_times": ["melt and quench on the learned potential PET-MAD-S 1.6 (with VASP's single points, to correct its pressure), 6 runs (96 to 104 atoms): 6,473 to 7,428 s each on 4 vCPUs (AMD EPYC).", "r²SCAN+rVV10 relaxation in VASP, 6 runs (96 to 104 atoms): 809 to 2,303 s each on 16 vCPUs (AMD EPYC).", "a step, with no result, 4 runs: 64 to 156 s each on 16 vCPUs (AMD EPYC, Intel Xeon).", "r²SCAN+rVV10 elastic constants in VASP, 6 runs (96 to 104 atoms): 805 to 1,385 s each on 16 vCPUs (AMD EPYC, Intel Xeon).", "HSE06 levels in VASP, 4 runs (96 to 104 atoms): 258 to 353 s each on 16 vCPUs (AMD EPYC, Intel Xeon).", "r²SCAN optical spectrum in VASP, 4 runs (96 to 104 atoms): 398 to 767 s each on 16 vCPUs (AMD EPYC, Intel Xeon)."]}